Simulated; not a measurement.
{"formula": "MgNb5Ru6", "space_group": "Immm", "property": "optical response and colour of a metal", "method": {"name": "r²SCAN", "program": "dft", "known_error": "In our tests on 21 metals, its reflectance near 633 nm missed the measured one by 4 percentage points in the median, but by 19 to 28 in copper, TiN and AuAl₂, and in an earlier test by 38 in VN."}, "notes": ["The spectrum is that of independent particles, without local fields or spin–orbit coupling. The free electrons' damping isn't calculated, but taken as 0.1 eV. The transitions between bands are smeared by 0.1 eV, and their lifetimes, which would smooth peaks and dips, are left out.", "A reflectance is a flat surface's at normal incidence, and the colour is that of its mirror reflection in daylight. They and ε are means over polarisations. The film is free-standing and has that mean ε, and the sunlight is AM1.5G. The sphere is far smaller than the wavelength, and a value for a range is a mean over photon energy.", "The lowest plasmon is taken as the first energy at which ε₁ rises through zero with an ε₂ under 2, or under 5 if that zero is sharp. The strongest peak of energy loss can lie far higher. Over 8 eV ε₁ often grazes zero, so the plasmon can be many eV wide, and another zero could have counted. Its energy hasn't been tested against measurement."], "values": {"unscreened_plasma_energy_of_free_electrons_eV": 2.74, "least_unscreened_plasma_energy_over_polarisations_eV": 2.69, "polarisation_of_plasmon_and_onset": "none, as they are those of the mean ε", "lowest_plasmon_eV": 23.0, "interband_onset_eV": null, "reflectance_percent": {"450 nm": 60, "550 nm": 59, "633 nm": 58, "650 nm": 58}, "permittivity_at_633_nm": {"ε1": 12, "ε2": 34}, "interband_ε2": {"0.5 eV": 88, "0.75 eV": 76, "1 eV": 42, "1.25 eV": 31, "1.5 eV": 31, "2 eV": 34, "3 eV": 28, "5 eV": 14}, "colour_CIELAB": {"L*": 81, "a*": 0, "b*": 0, "C*": 1}, "sunlight_absorbed_by_an_opaque_piece_percent": 39, "daylight_through_a_10_nm_film_percent": 12, "width_of_hyperbolic_range_eV": 0.0, "absorption_of_a_small_sphere_in_water_um2_per_um3": {"400 to 700 nm": 7.6, "700 to 1350 nm": 3.6}, "mean_interband_ε2_from_800_to_2500_nm": 51}, "structure": {"cell": {"a": 4.417, "b": 6.409, "c": 13.165}, "sites": [["Mg", "2a", 0, 0, 0], ["Nb", "2d", 0.5, 0, 0.5], ["Nb", "4i", 0, 0, 0.3432], ["Nb", "4j", 0.5, 0, 0.1664], ["Ru", "4h", 0, 0.2597, 0.5], ["Ru", "8l", 0, 0.2445, 0.1702]], "relaxed_in": "r²SCAN", "starting_structure": "a calculated one from the Alexandria database"}, "ground_state": {"method": "r²SCAN", "program": "dft", "energy_above_hull_meV_per_atom": 38, "magnetic_order": "none"}, "notes_on_the_results": {"notes": ["The free electrons' plasma energy is 2.74 eV (2.8 along a, 2.7 along b and 2.7 along c). The mean ε₁ first rises through zero at 0.46 eV, but with an ε₂ of 97 that is too damped to count as a plasmon. The lowest zero that is sharp, or has little loss, is the plasmon at 23.00 eV.", "The mean ε₂ of the transitions between bands is already over 1 at 0.3 eV, the lowest energy that is looked at, so no onset is given. A clear window, in which it stays under 1 just above the plasmon, is looked for only where the plasmon lies under 5 eV.", "At 633 nm, depending on the polarisation, it reflects 58% along a, 56% along b and 60% along c, a contrast of 4 points.", "The absorption of a small sphere of it in water has no strong, clear peak between 0.5 and 5 eV, but rises to 33 μm² per μm³ by 5 eV. The sphere's plasmon needs ε₁ near −3.5 and a small ε₂.", "From 0.38 eV to 1.15 eV, ε₁ is negative for one polarisation and positive for another, and that is the widest of several such stretches. But to count as hyperbolic it has to be larger in size than ε₂ in both, and no such range is 0.05 eV wide. Within that stretch it comes nearest at 0.48 eV, where ε is 31 + 90i along a, −28 + 82i along b and 3.8 + 113i along c.", "The remaining notes are on the crystal's structure and ground state.", "The crystal's relaxation began in space group C2/m with 12 atoms in the primitive cell, and ended within 0.03 Å of the higher symmetry of space group Immm."]}, "run_times": {"this_property": ["r²SCAN single point with independent-particle optics (12 atoms, 320 k-points, 160-point k-mesh for the optics, 200 bands, k·p interpolation between the k-points): 3.4 min on 4 vCPUs (AMD EPYC)."]}}